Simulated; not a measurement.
{"formula": "KTcO4", "space_group": "I4_1/a", "property": "point defect", "of": {"defect": "Sr on K's site"}, "method": {"name": "r²SCAN supercell at one k-point, searched from several starting structures in PBEsol, corrected for its size, and set against HSE06's band edges", "program": "VASP 6.6.1, with our DFT code for the band edges and the permittivity, and pydefect 0.10.1 for the correction"}, "notes": ["Charges from +1 to −1 were calculated, in a supercell of 60 atoms whose images lie 10.9 Å apart. There, at one mean-value k-point, away from Γ, VASP relaxed ten defect structures with PBEsol, and then, with r²SCAN, the best at each charge that the defect held. A relaxation stops, often at its first step in the second functional, once it is predicted to gain under 4 meV more in the first or 8 meV in the second, and that gain is counted. One that runs out of steps may have up to 50 meV left. The size correction (after Kumagai and Oba) uses a static permittivity of 4.8 to 5.6 by axis.", "The remaining notes are on the crystal's structure and ground state.", "The gap in r²SCAN is typically 20 to 30% too narrow, by our tests."], "caution": "Some of these results are doubtful; see the notes after them.", "values": {"host_band_gap_eV": 4.77, "stable_charges": [1, 0], "further_charges_may_be_stable": true, "transition_levels": [{"charges": "+1/0", "above_valence_band_eV": 3.31, "below_conduction_band_eV": 1.46, "kind": "electron localised at the defect"}], "formation_energy_with_fermi_level_at_valence_band_top_eV": {"+1": -3.75, "0": -0.44}, "formation_energy_with_fermi_level_in_mid_gap_eV": -1.37, "growth_for_these_energies": {"favours_the_defect": "most", "chemical_potentials_from_elements_at_0_K_eV": {"Sr": -5.57, "K": -3.07}, "in_equilibrium_with": ["solid SrTcO₄ from OQMD"]}, "unpaired_electrons": {"+1": 0, "0": 1}, "capture_of_a_carrier": {"charge_before": 0, "captures": "hole", "zero_phonon_line_eV": 3.31, "relaxation_energy_eV": 0.82, "mean_phonon_energy_meV": 82, "huang_rhys_factor": 10.0, "classical_barrier_to_nonradiative_capture_eV": 1.88, "emission_peak_if_radiative_eV": 2.49, "emission_width_at_300_K_eV": 0.64}}, "structure": {"origin_choice": 2, "cell": {"a": 5.657, "c": 12.62}, "sites": [["K", "4a", 0, 0.25, 0.125], ["Tc", "4b", 0, 0.25, 0.625], ["O", "16f", 0.1198, 0.0314, 0.7024]], "relaxed_in": "r²SCAN", "starting_structure": "a calculated one from the Materials Project"}, "ground_state": {"method": "r²SCAN", "program": "our DFT code", "energy_above_hull_meV_per_atom": 0, "magnetic_order": "none"}, "notes_on_the_results": {"notes": ["Its formation energy is below zero at every Fermi level, so either the crystal takes up this defect in bulk, or a competing phase that would limit it isn't listed.", "Aligned by the mean electrostatic potential, HSE06's valence-band top lies 0.70 eV below r²SCAN's, and its conduction-band bottom 0.35 eV above r²SCAN's, whose gap is 3.72 eV with the supercell's settings. Unless it is said below, a deep level stays put while those edges move, so its depth changes by that edge's shift.", "At the level (+1/0) the electron is localised on a single Tc (one with 4 O neighbours). Its energy is taken from the orbital that it fills, in the distorted cell with that orbital empty, since r²SCAN would spread it out, and moves with the conduction-band bottom from r²SCAN to HSE06. It isn't known whether the defect can turn negative, since no starting structure put a second electron into the first one's distortion.", "At a charge of +1, it has 8 O at 2.61 to 2.63 Å, where K had 8 O at 2.78 to 2.85 Å. At a charge of 0 the defect has the localised electron. 58% of its orbital is on one Tc, with 38% in all on four O nearby. The Tc's 4 bonds to O, of 1.71 Å, lengthen by 0.05 Å.", "At a charge of 0 the defect can capture a hole from the valence-band top, which frees 3.31 eV. The atoms then move, by 2.5 amu^½ Å in mass-weighted distance, and give 0.82 eV to phonons, so the emission peaks at 2.49 eV. Of that relaxation, 0.29 eV is the correction for the cell's size, mostly for the ions' polarisation beyond it. The motion and its forces are only those within the cell. By the forces that set off that motion, the phonons' mean energy is 82 meV, and so the Huang–Rhys factor is 10. That makes the band 0.61 eV wide at half its height in the cold, and 0.64 eV at 300 K. The two states' parabolas cross 1.9 eV up, which is the classical barrier to capture without light. Any error in HSE06's gap passes into these energies. Stiff modes rule the phonons' mean energy, so the Huang–Rhys factor is a lower bound. The hole is taken from its band's edge, though by this method it first traps itself in this crystal, by 0.72 eV, which would lower the zero-phonon line by as much. In our tests in GaN, this method's emission peaks were 0.15 to 0.9 eV too low.", "At a charge of −1 the extra electrons spread widely from each of the search's usual starting structures that settled in PBEsol, whose conduction band lies too low. So four distorted starting structures were relaxed again at a k-point where that band lies 0.12 eV higher. None gave a settled structure with those electrons localised in the gap. A DX centre isn't ruled out.", "By this method an electron also traps itself in the perfect crystal, by 0.62 eV, so no more than the rest of its depth binds it to the defect.", "O₂ is taken as no richer than at 1000 K and 1 bar, and all else is at 0 K. With the Fermi level less than 3.75 eV above the valence-band top its energy is below zero, so it would form until it had pushed the Fermi level back.", "Only the nearest neighbours are listed, so longer bonds may be left out. HSE06 often makes so wide a gap too narrow, by a few tenths of an eV or, in the widest, by over 2 eV, so levels may lie further from one edge or both than is given, and one just inside the true gap may be missed. The edges' error also passes into the formation energies of charged states, and of those with a shallow or localised carrier.", "The remaining notes are on the crystal's structure and ground state.", "Learned potentials relaxed some other structures of this formula and put them higher, and DFT didn't calculate them, so one may still be lower."], "on_the_method": {"known_error": "Twenty donors' levels were 0.15 eV from measured ones on average, but the seven deeper than 0.1 eV were 0.4 off and the worst 1.4; formation energies were 0.5 eV off for Schottky and Frenkel pairs, nearly all in halides, and a like calculation of neutral oxygen vacancies was 0.8 eV off."}}, "run_times": {"this_property": ["Our DFT code, r²SCAN single point (12 atoms, 4×4×4 k-mesh): 7 s on 4 vCPUs (AMD EPYC).", "Our DFT code, HSE06 single point (12 atoms, 32 k-points): 39 s on 16 vCPUs (AMD EPYC).", "Our DFT code, r²SCAN single point with band energies (12 atoms, 5×5×5 k-mesh, bands at 4 k-points): 7 s on 4 vCPUs (AMD EPYC).", "Our DFT code, r²SCAN DFPT Γ-point phonons, permittivity and Born charges with their ground state (12 atoms, 4×4×4 k-mesh, further k-points of its own for the field's response): 20 s on 16 vCPUs (AMD EPYC).", "pydefect, finite-size charge corrections, 16 runs: 2 to 3 s each on 4 vCPUs, summing to 37 s.", "Its runs, timed or not, include those on the perfect crystal, and any on an element, but not those behind its hull of competing phases."]}}